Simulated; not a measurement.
{"formula": "SnTa2O6", "space_group": "C2/c", "property": "point defect", "of": {"defect": "N on O's site", "site": ["O", "8f", 0.2188, 0.062, 0.3515]}, "method": {"name": "HSE06 supercell at one k-point, with the atoms held where r²SCAN left them after a search in PBEsol, and corrected for its size", "program": "VASP 6.6.1, with our DFT code for the band gap and the permittivities, and pydefect 0.10.1 for the correction", "known_error": "Only two deep acceptors' levels were checked, which were 0.06 and 0.13 eV deeper than measured; it binds localised holes less deeply than our study in r²SCAN, by up to 2 eV in the widest gaps."}, "notes": ["Charges from +1 to −1 were calculated, in a supercell of 72 atoms whose images lie 10.4 Å apart. There, at one mean-value k-point, away from Γ, VASP relaxed nine defect structures with PBEsol, and then, with r²SCAN, the best at each charge that the defect held. A relaxation stops, often at its first step in the second functional, once it is predicted to gain under 4 meV more in the first or 8 meV in the second, and that gain is counted. One that runs out of steps may have up to 50 meV left. The size correction (after Kumagai and Oba) uses a static permittivity of 21 to 123 by axis. Of three sites it is on the one that is lowest at a charge of −1, by 0.09 and 0.21 eV in PBEsol. Its other charges were started only there, and on another site its levels may differ.", "Only the nearest neighbours are listed, so longer bonds may be left out.", "In such a compound of Ta, HSE06's gap may be too wide as well as too narrow, and the levels' depths err with it.", "The remaining notes are on the crystal's structure and ground state.", "The gap in r²SCAN is typically 20 to 30% too narrow, by our tests."], "structure": {"cell": {"a": 17.264, "b": 4.87, "c": 5.556, "beta": 91.38}, "sites": [["Sn", "4e", 0, 0.2289, 0.25], ["Ta", "8f", 0.1699, 0.2434, 0.6635], ["O", "8f", 0.073, 0.08, 0.5945], ["O", "8f", 0.1442, 0.4594, 0.928], ["O", "8f", 0.2188, 0.062, 0.3515]], "relaxed_in": "r²SCAN", "starting_structure": "a calculated one from the Materials Project"}, "values": {"host_band_gap_eV": 3.03, "stable_charges": [0, -1], "further_charges_may_be_stable": true, "transition_levels": [{"charges": "0/-1", "above_valence_band_eV": 0.32, "below_conduction_band_eV": 2.71}]}, "ground_state": {"method": "r²SCAN", "program": "our DFT code", "energy_above_hull_meV_per_atom": 0, "magnetic_order": "none"}, "notes_on_the_results": {"notes": ["VASP then ran HSE06 on two of the defect's structures and on the perfect cell, with the atoms held. Those are the states that were stable in r²SCAN or might become so, and the hybrid hasn't tested any other charge. The valence-band top is the perfect cell's highest level, moved by r²SCAN's step from its k-point to the true top, and the gap of 3.0 eV is HSE06's by our DFT code. These values leave out spin–orbit coupling, which narrows the ground state's gap by 0.05 eV.", "As the Fermi level rises through the gap, the defect's charge goes from 0 to −1. (0/−1) lies 0.32 eV above the valence-band top and 2.71 eV below the conduction-band bottom. No positive state was found to be stable in the gap (but no starting structure put a second hole into the first one's distortion).", "Counting from the valence-band top, the study from r²SCAN's energies, in the same gap, has (0/−1) at 0.58 eV. That study's energy at a charge of 0 isn't plain r²SCAN's, whose self-interaction tends to spread a carrier. The trapped hole's energy is taken from its orbital, as calculated in the same structure without that carrier.", "At a charge of −1, it has 3 Ta at 1.95 to 2.07 Å, where O had 3 Ta at 1.99 to 2.15 Å. At a charge of 0, with one unpaired electron and 46% of the atoms' spin on one Sn, it has 3 Ta at 1.96 to 2.08 Å, where O had 3 Ta at 1.99 to 2.15 Å.", "With self-interaction taken out, the study in r²SCAN traps a hole 0.58 eV from the valence-band top, at a charge of 0. Methods can differ by half an eV or more on such a carrier, even on one structure.", "The remaining notes are on the crystal's structure and ground state.", "The crystal's relaxation began in space group Cc with 18 atoms in the primitive cell, and ended within 0.03 Å of the higher symmetry of space group C2/c."]}, "run_times": {"this_property": ["Our DFT code, r²SCAN single point (18 atoms, 36 k-points): 8 s on 4 vCPUs (AMD EPYC).", "Our DFT code, HSE06 single point with band energies (18 atoms, 36 k-points, bands at 3 k-points): 67 s on 16 vCPUs (AMD EPYC).", "Our DFT code, r²SCAN single point with band energies (18 atoms, 100 k-points, bands at 4 k-points): 13 s on 4 vCPUs (AMD EPYC).", "Our DFT code, r²SCAN DFPT Γ-point phonons, permittivity and Born charges with their ground state (18 atoms, 72 k-points, further k-points of its own for the field's response): 49 s on 16 vCPUs (AMD EPYC).", "pydefect, finite-size charge corrections, 16 runs: 2 to 4 s each on 4 vCPUs (AMD EPYC), summing to 36 s.", "Its runs, timed or not, include those on the perfect crystal, and the semilocal search for the defect's structures."]}}